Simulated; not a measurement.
{"formula": "NdFeGe2", "space_group": "P-1", "property": "Bader charges", "method": {"name": "r²SCAN, with Bader's analysis of the density", "program": "our DFT code", "known_error": "In our tests on ten compounds of lanthanides with 4f in the core, our DFT code's charge on the lanthanide was 0.03 to 0.08 e higher than VASP's, and no other element's differed by more."}, "notes": ["Sites are numbered by element in the order of the structure's list, and are given only where an element's atoms differ by 0.05 e or more.", "A Bader charge is not an oxidation state: in a salt it's usually smaller, and in an alloy it also counts how the atoms share the space.", "Our own script averages the atoms' charges, and gives any maximum of the density on a bond between two like atoms of a non-metal or metalloid to those atoms.", "Electrons between the atoms, as in an electride, count as an atom's unless the density has a maximum there.", "The remaining notes are on the crystal's structure and ground state.", "Nd is calculated as trivalent, with its 4f electrons held in the core, so their moment and levels are left out. Its PAW file is pslibrary's, regenerated with an added f projector that was set by agreement with VASP.", "r²SCAN puts the magnetic metals Cr, Fe and Co too low in energy beside many of their compounds, so one that has been made can seem unstable, most of all where that element is among its competing phases.", "r²SCAN can give a metal moments that are too large, or that the real one lacks, and can choose the wrong order."], "caution": "The crystal's structure or ground state is in some doubt; see the notes after the results.", "structure": {"cell": {"a": 4.273, "b": 4.418, "c": 8.465, "alpha": 104.19, "beta": 90.04, "gamma": 90.24}, "sites": [["Nd", "2i", 0.2471, 0.1197, 0.2103], ["Fe", "2i", 0.2321, 0.3699, 0.622], ["Ge", "2i", 0.248, 0.445, 0.9075], ["Ge", "2i", 0.2633, 0.7961, 0.5]], "relaxed_in": "r²SCAN", "starting_structure": "a calculated one from the Materials Project"}, "values": {"mean_charges_e": {"Nd": 1.52, "Fe": -0.05, "Ge": -0.73}, "charges_of_unlike_sites_e": {"Ge1": -0.88, "Ge2": -0.59}, "mean_basin_volumes_Å3": {"Nd": 20.4, "Fe": 13.9, "Ge": 21.6}}, "ground_state": {"method": "r²SCAN", "program": "our DFT code", "energy_above_hull_meV_per_atom": 52, "magnetic_order_without_4f_moments": "antiferromagnetic"}, "notes_on_the_results": {"notes": ["The remaining notes are on the crystal's structure and ground state.", "The crystal's relaxation began in space group Cmcm with 8 atoms in the primitive cell, and didn't keep that symmetry.", "Against the structure on which the magnetic orders were first compared, the lowest one's relaxation strains the crystal by up to 2.0% and shifts atoms by up to 0.27 Å."]}, "run_times": {"this_property": ["Our DFT code, r²SCAN single point with Bader charges (16 atoms, 320 k-points, spin-polarised): 2.6 min on 16 vCPUs (AMD EPYC)."]}}